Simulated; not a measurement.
{"formula": "Ga2TeS2", "space_group": "Cc", "property": "point defect", "of": {"defect": "interstitial Te"}, "method": {"name": "r²SCAN+rVV10 supercell at one k-point, searched from several starting structures in PBEsol, corrected for its size, and set against HSE06's band edges", "program": "VASP 6.6.1, with our DFT code for the band edges and the permittivity, and pydefect 0.10.1 for the correction"}, "notes": ["Charges from +4 to −2 were calculated, in a supercell of 50 atoms whose images lie 10.5 Å apart. There, at one mean-value k-point, away from Γ, VASP relaxed 32 defect structures with PBEsol, and then, with r²SCAN+rVV10, the best at each charge that the defect held. A relaxation stops, often at its first step in the second functional, once it is predicted to gain under 4 meV more in the first or 8 meV in the second, and that gain is counted. One that runs out of steps may have up to 50 meV left. The size correction (after Kumagai and Oba) uses a static permittivity of 9.4 to 14.1 by axis.", "Each charge's spin was chosen at a k-point that splits degenerate levels, and in PBEsol unless another came close there, so a higher one may be the true one. Only its likeliest places were calculated, so a lower one may have been missed. Only the nearest neighbours are listed, so longer bonds may be left out.", "The remaining notes are on the crystal's structure and ground state.", "The gap in r²SCAN+rVV10 is typically 20 to 30% too narrow, by our tests.", "With spin–orbit coupling a gap in r²SCAN+rVV10 is usually too narrow, so it needn't be nearer the real one than the gap without."], "caution": "Some of these results are doubtful; see the notes after them.", "values": {"stable_charges": null, "transition_levels": null, "formation_energy_with_fermi_level_at_valence_band_top_eV": null, "formation_energy_with_fermi_level_in_mid_gap_eV": null}, "structure": {"cell": {"a": 11.956, "b": 6.483, "c": 7.385, "beta": 119.77}, "sites": [["Ga", "4a", 0, 0.0707, 0], ["Ga", "4a", 0.1481, 0.4065, 0.4809], ["Te", "4a", 0.3529, 0.3598, 0.0979], ["S", "4a", 0.0313, 0.4126, 0.1149], ["S", "4a", 0.1877, 0.0886, 0.6061]], "relaxed_in": "r²SCAN+rVV10", "starting_structure": "a calculated one from the Open Quantum Materials Database"}, "ground_state": {"method": "r²SCAN+rVV10", "program": "our DFT code", "energy_above_hull_meV_per_atom": 58, "magnetic_order": "none"}, "notes_on_the_results": {"notes": ["The band edges are HSE06's, by our DFT code, 2.5 eV apart. Aligned by the mean electrostatic potential, HSE06's valence-band top lies 0.32 eV below r²SCAN+rVV10's, and its conduction-band bottom 0.24 eV above r²SCAN+rVV10's, whose gap is 1.97 eV with the supercell's settings. These values leave out spin–orbit coupling, which narrows the ground state's gap by 0.11 eV. Unless it is said below, a deep level stays put while those edges move, so its depth changes by that edge's shift.", "The defect's levels aren't settled, since at a charge of +4, +2 and −1 the whole cell rearranged. Started from the same rearrangement, the perfect supercell gains nothing that matters in PBEsol, so the rearrangement is the defect's own, and reaches too far for this cell.", "The study goes on without counting those runs of the defect, so none of the numbers below is settled. As the Fermi level rises through the gap, the defect's charge goes from +2 to 0. (+2/0) lies 0.67 eV above the valence-band top and 1.86 eV below the conduction-band bottom. It takes more than one electron at once (negative U), and there the charge +1 lies 0.14 eV higher.", "At a charge of 0, it has 1 Ga at 2.54 Å, 1 S at 2.55 Å and 1 Te at 2.93 Å, and one S atom has moved 1.6 Å away from it. At a charge of +2, it has 2 S at 2.47 to 2.70 Å and 2 Te at 2.91 to 3.19 Å.", "Formation energy, not settled: 1.78 eV with the Fermi level in mid-gap (0.45 eV at the valence-band top and 1.78 eV at the conduction-band bottom), under the conditions of growth that favour the defect most, with a chemical potential, counted from the element at 0 K, of −0.05 eV for Te, in equilibrium with solid Ga₂Te₃ from the Materials Project and solid Ga₂Te₅ from the Materials Project. Under the conditions that favour it least, it costs 0.14 eV more. These energies put the crystal 40 meV per atom above its competing phases of other formulas, so it is taken as level with them, which narrows the chemical potentials' range or fixes them.", "At a charge of +2 the defect can capture an electron from the conduction-band bottom, which frees 1.72 eV. Its luminescence isn't settled, since its levels aren't, so these numbers are only for information. The atoms then move, by 18.8 amu^½ Å in mass-weighted distance, and give 0.50 eV to phonons, so the emission peaks at 1.23 eV. Of that relaxation, 0.07 eV is the correction for the cell's size, mostly for the ions' polarisation beyond it. The motion and its forces are only those within the cell. By the forces that set off that motion, the phonons' mean energy is 15 meV, and so the Huang–Rhys factor is 33. That makes the band 0.20 eV wide at half its height in the cold, and 0.38 eV at 300 K. The two states' parabolas cross 0.76 eV up, which is the classical barrier to capture without light. Any error in HSE06's gap passes into these energies. This capture is at the level (+2/+1), 0.81 eV above the valence-band top and 1.72 eV below the conduction-band bottom. That isn't among the levels above, since the state at a charge of +1 misses being stable by 0.14 eV where it comes nearest. In that state, with one unpaired electron and 65% of the atoms' spin on one Te and one S, it has 1 S at 2.55 Å, 1 Ga at 2.60 Å and 1 Te at 2.94 Å, and one S atom has moved 1.5 Å away from it.", "At a charge of +4, +2, −1 and −2 at least one starting structure didn't settle, or rearranged the whole cell, and is left out.", "These further numbers aren't settled. States at a charge of +4, +2 and −1 aren't counted, since the whole cell rearranged. If they are counted, then by r²SCAN+rVV10's own states, at +4, +3, +2, +1, 0, −1 and −2, (+2/0) lies 0.84 eV above the valence-band top, the uncounted state at a charge of +4 misses being stable by 0.10 eV and the uncounted state at a charge of −1 misses being stable by 0.09 eV. A carrier in a wide orbital is counted from its band edge there, and moves with it from r²SCAN to HSE06. The energy of so spread an electron depends on the cell. At its one k-point, the perfect crystal's lowest empty level lies 0.41 eV above the conduction-band bottom.", "The remaining notes are on the crystal's structure and ground state.", "The crystal lies 58 meV per atom above another structure of this formula, one from the Materials Project in space group I4_1md."], "on_the_method": {"known_error": "This sort of defect wasn't checked systematically, but donors' levels deeper than 0.1 eV were 0.4 eV from measured ones on average, and anion vacancies' 0.6 eV; formation energies were 0.5 eV off for Schottky and Frenkel pairs, nearly all in halides, and a like calculation of neutral oxygen vacancies was 0.8 eV off."}}, "run_times": {"this_property": ["Our DFT code, r²SCAN single point, 2 runs (10 atoms): 8 s (36 k-points) and 23 s (180 k-points) on 4 vCPUs (AMD EPYC).", "Our DFT code, r²SCAN single point with band energies (10 atoms, 36 k-points, bands at 90 k-points): 10 s on 16 vCPUs (AMD EPYC).", "Our DFT code, r²SCAN single point with band energies, 3 runs (10 atoms): from 8 s (36 k-points, bands at 5 k-points) to 23 s (100 k-points, bands at 4 k-points) on 4 vCPUs, summing to 42 s.", "Our DFT code, HSE06 single point with band energies (10 atoms, 36 k-points, bands at 1 k-point): 84 s on 16 vCPUs (Intel Xeon).", "Our DFT code, r²SCAN DFPT Γ-point phonons, permittivity and Born charges with their ground state (10 atoms, 60 k-points, further k-points of its own for the field's response): 44 s on 16 vCPUs (AMD EPYC).", "pydefect, finite-size charge corrections, 38 runs: 2 to 5 s each on 4 vCPUs, summing to 99 s.", "Its runs, timed or not, include those on the perfect crystal, and any on an element, but not those behind its hull of competing phases."]}}